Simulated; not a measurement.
{"formula": "BaCaRh4", "space_group": "F-43m", "property": "magnetic ground state among collinear orders", "method": {"name": "r²SCAN", "program": "dft", "known_error": "On metals with no moment on V to Ni or in an f shell in our tests, it told rightly whether a magnet has a net moment or is an antiferromagnet in 4 of 7, gave moments to 7 of 18 that have no magnetic order, and made weak magnets' moments several times too large. Its competing phases and elements may have used any of our builds. Put on one zero, their energies agreed within 0.13 meV per atom in nine of ten, but about one magnetic run in fifty ended in another state."}, "notes": ["The moments are spins alone, and a site's is that within a sphere whose radius is about 0.4 of its atom's shortest bond."], "caution": "Some of these results are doubtful; see the notes after them.", "structure": {"cell": {"a": 7.692}, "sites": [["Ba", "4a", 0, 0, 0], ["Ca", "4c", 0.25, 0.25, 0.25], ["Rh", "16e", 0.6245, 0.6245, 0.6245]], "relaxed_in": "r²SCAN", "starting_structure": "a calculated one from the Alexandria database"}, "values": {"magnetic_order": "ferromagnetic", "kind_of_order_is_decided_in_this_method": true, "net_moment_μB_per_formula_unit": 1.03, "magnetisation_T": 0.11, "site_moments_μB": {"Rh": 0.28}, "spin_polarisation_at_fermi_level_percent": -36, "list_of_orders": [{"order": "parallel spins", "energy_meV_per_magnetic_atom": 0}, {"order": "no moments", "energy_meV_per_magnetic_atom": 0.2}]}, "ground_state": {"method": "r²SCAN", "program": "dft", "energy_above_hull_meV_per_atom": 78}, "notes_on_the_results": {"notes": ["By their coarse meshes of k-points, the list's energies can be several meV off.", "The polarisation is averaged over about 0.1 eV, and is negative since it favours the minority spin.", "DFT often gives a metal weak moments that the real one lacks, so this one's may not be real.", "This is the lowest state found from eight collinear starts. The list's distances and energies, per Rh, are from rougher runs with fewer k-points, on the structure relaxed from parallel spins. With the full k-points, and relaxed only where that promised a gain, the best other state lies 8.2 meV per Rh higher."]}}